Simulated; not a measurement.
{"formula": "Zr4SnSi", "space_group": "P4/mcc", "property": "orbital make-up of the electronic states", "method": {"name": "r²SCAN, with Löwdin's projections of the states", "program": "our DFT code", "known_error": "In our tests on 61 crystals, our DFT code and VASP agreed within 0.05 eV on a centre and 1 point on a share nine times in ten, but another choice of orbitals often changes a share by 10 to 60% of itself, and typically moves a centre by 0.1 eV, or by 0.3 for an early metal's d and 0.7 for a metal's p."}, "notes": ["Our DFT code projects the states on free atoms' orbitals, made orthogonal by Löwdin's method, and our own script averages over energy, so counts and shares are approximate.", "A shell's centre is the mean energy of the middle 80% of its filled states, over all its element's atoms, and its marks are the means around their 10% and 90% points. Its count includes its share of the bonds, so a formally empty shell has one too.", "Energies are from the Fermi level, and states are counted down to −17 eV. A shell may have gaps between its marks, so its centre is a mean and needn't be a level. Weight in a distant band can pull a mark far out, and the centre too.", "Densities of states are of both spins, and are converged to about 5%, except beside narrow peaks and in dips. Those at the Fermi level are averaged over about 0.1 eV, so beside a steep edge they take in its tail.", "The rest of the states lies in shells that aren't named, such as most elements' outer s, or in no orbital, as between the atoms. Most metals' empty p shells aren't projected on, so their neighbours' counts and shares take in part of that weight.", "These states are calculated without spin–orbit coupling, which would split Sn 5p."], "structure": {"cell": {"a": 6.776, "c": 5.531}, "sites": [["Zr", "8m", 0.1662, 0.3577, 0], ["Sn", "2a", 0, 0, 0.25], ["Si", "2c", 0.5, 0.5, 0.25]], "relaxed_in": "r²SCAN", "starting_structure": "a calculated one from the Alexandria database"}, "values": {"filled_shells": {"Zr 4d": {"electrons_per_atom": 3.1, "centre_eV": -1.33, "lower_mark_eV": -4.1, "upper_mark_eV": -0.4}, "Sn 5s": {"electrons_per_atom": 1.3, "centre_eV": -7.97, "lower_mark_eV": -9.9, "upper_mark_eV": -3.4}, "Sn 5p": {"electrons_per_atom": 3.0, "centre_eV": -2.87, "lower_mark_eV": -6.4, "upper_mark_eV": -1.0}, "Si 3p": {"electrons_per_atom": 3.0, "centre_eV": -2.85, "lower_mark_eV": -5.5, "upper_mark_eV": -1.1}}, "states_at_the_fermi_level_per_eV_per_atom": 0.45, "mean_states_per_eV_per_atom_in_ranges_from_the_fermi_level": {"−1.5 to 0 eV": 1.13, "−0.3 to 0 eV": 0.62, "0 to 0.3 eV": 0.37, "0 to 1.5 eV": 0.58}, "shares_at_the_fermi_level_percent": {"Zr 4d": 82, "Si 3p": 4, "Sn 5p": 4, "the rest": 10}, "states_at_the_fermi_level_per_eV_per_atom_of_its_element": {"Zr 4d": 0.55, "Sn 5s": 0.011, "Sn 5p": 0.095, "Si 3p": 0.11}}, "ground_state": {"method": "r²SCAN", "program": "our DFT code", "energy_above_hull_meV_per_atom": 63, "magnetic_order": "none"}, "notes_on_the_results": {"notes": ["Within 1.5 eV of the Fermi level the density of states, per eV and atom and averaged over about 0.1 eV, is highest (1.82) at −0.65 eV. It stays above half of that from −1.33 to −0.33 eV. Within 1.5 eV of the Fermi level it is lowest (0.32) at +0.25 eV."]}, "run_times": {"this_property": ["Our DFT code, r²SCAN single point with density of states (12 atoms, 252 k-points, 1,200-point k-mesh for the density of states): 24 s on 16 vCPUs (AMD EPYC)."]}}